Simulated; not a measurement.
{"formula": "Li7N2Br", "space_group": "Cmmm", "property": "orbital make-up of the electronic states", "method": {"name": "r²SCAN, with Löwdin's projections of the states", "program": "our DFT code", "known_error": "In our tests on 61 crystals, our DFT code and VASP agreed within 0.05 eV on a centre and 1 point on a share nine times in ten, but another choice of orbitals often changes a share by 10 to 60% of itself, and typically moves a centre by 0.1 eV, or by 0.3 for an early metal's d and 0.7 for a metal's p."}, "notes": ["Our DFT code projects the states on free atoms' orbitals, made orthogonal by Löwdin's method, and our own script averages over energy, so counts and shares are approximate.", "A shell's centre is the mean energy of the middle 80% of its filled states, over all its element's atoms, and its marks are the means around their 10% and 90% points. Its count includes its share of the bonds, so a formally empty shell has one too.", "What a shell has below the lowest energy that is counted, as in the 2s bands of N, O and F, is left out, so its count can be short.", "Energies are from the valence-band top, and states are counted down to −12 eV. A shell may have gaps between its marks, so its centre is a mean and needn't be a level. Weight in a distant band can pull a mark far out, and the centre too.", "The shares of the highest filled and the lowest empty state are means over any states that are degenerate with them. Those within 0.3 eV can differ, since a flatter band nearby can outweigh that state.", "These states are calculated without spin–orbit coupling, which would split Br 4p.", "The remaining notes are on the crystal's structure and ground state.", "The gap in r²SCAN is typically 20 to 30% too narrow, by our tests."], "caution": "Some of these results are doubtful; see the notes after them.", "structure": {"cell": {"a": 6.413, "b": 10.597, "c": 3.849}, "sites": [["Li", "2a", 0, 0, 0], ["Li", "4j", 0, 0.1876, 0.5], ["Li", "8p", 0.1911, 0.3423, 0], ["N", "4i", 0, 0.1863, 0], ["Br", "2c", 0.5, 0, 0.5]], "relaxed_in": "r²SCAN", "starting_structure": "a calculated one from the Alexandria database"}, "values": {"filled_shells": {"N 2p": {"electrons_per_atom": 5.0, "centre_eV": -0.73, "lower_mark_eV": -1.3, "upper_mark_eV": -0.3}, "Br 4p": {"electrons_per_atom": 5.6, "centre_eV": -4.4, "lower_mark_eV": -5.1, "upper_mark_eV": -3.5}}, "shares_within_0.3_eV_of_the_valence_band_top_percent": {"N 2p": 90, "Br 4p": 1, "the rest": 10}, "shares_within_0.3_eV_of_the_conduction_band_bottom_percent": {"N 2p": 6, "Br 4p": 1, "the rest": 93}, "shares_of_the_highest_filled_state_percent": {"N 2p": 94, "the rest": 6}, "shares_of_the_lowest_empty_state_percent": {"N 2p": 2, "the rest": 98}}, "ground_state": {"method": "r²SCAN", "program": "our DFT code", "energy_above_hull_meV_per_atom": 4, "magnetic_order": "none"}, "notes_on_the_results": {"notes": ["The rest of the states lies in shells that aren't named, such as most elements' outer s, or in no orbital, as between the atoms. At the conduction-band bottom it is so large that the named shells are a poor description. Most metals' empty p shells aren't projected on, so their neighbours' counts and shares take in part of that weight."]}, "run_times": {"this_property": ["Our DFT code, r²SCAN single point with density of states (10 atoms, 175 k-points, 1,500-point k-mesh for the density of states): 9 s on 16 vCPUs (Intel Xeon)."]}}